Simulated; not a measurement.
{"film": "amorphous In–Ga–Zn oxide (In:Ga:Zn = 1:1:2)", "defect": "one added H", "method": "Plane-wave PAW DFT in VASP 6.6.1, with the potentials In_d, Ga_d_GW, Zn, O and H, at 450 eV, in a periodic amorphous cell of about 72 metal atoms, made self-consistent at the one k-point (¼, ¼, ¼). Each run begins with a rough one in PBEsol, which in a charged cell gives a BRMIX warning, as it starts from neutral atoms. Every run is a single point at a structure that r²SCAN relaxed in our DFT code, in a cell that a learned potential had quenched. A defect's structure is a minimum from a search about one site. It needn't be the lowest there, nor its charge the stable one. The cell has one defect for about 100 O, and a uniform background cancels any charge. Its O are matched to the perfect film's by the least movement, which also names any vacant site, and a distance from the defect is from the nearest of that site and its H. r²SCAN and LAK are meta-GGAs, and HSE06 is a screened hybrid. A shift is a core electron's binding energy, as XPS sees it, less its element's mean in the perfect cell. An initial-state shift has no hole, and is that of the depth of r²SCAN's 1s level, for the metals too. A shift with the hole comes from the cost in total energy of taking an electron from one atom's O 1s, In 3d, Ga 2p or Zn 2p shell and out of the cell, while the valence electrons relax, without spin, and the atoms and the other core electrons are held. That cost less the 1s level's depth is set against its mean over eight O, or two atoms of that metal, drawn at random from the perfect cell, and the difference is added to the initial-state shift. A defect's cell is aligned with the perfect one on the levels of the half of the atoms that lie furthest from the defect. The atoms described are any hydroxyl's O, the nearest metal to any H on metal and, where electrons are trapped, the nearby metal or pair of metals whose spheres gain most s electrons in r²SCAN. Beside an H, those must also match the metals that hold the electrons in our DFT code. If that leaves no O or no metal, the most changed one is added, which is that within 4 Å whose 1s level the defect moves most, up or down. In, Ga and Zn count as bonded to O within 2.65, 2.35 and 2.5 Å, and to H within 2.45, 2.2 and 2.25, and H to O within 1.3.", "film's_making": "The film is modelled by 8 cubic, periodic and stoichiometric cells of 162 atoms, with no surface and no hydrogen of their own. A learned potential cooled each from a melt, at 30 K/ps from 1,900 to 700 K, at no pressure. Most compositions were cooled more slowly, but those like this one then tend to crystallise. r²SCAN relaxed the cells to zero pressure, though a cube keeps a shear stress of about 1 GPa, and aged them: it put a vacancy (neutral, and +2) or a proton at each O, or a hydride beside each metal atom, relaxed, undid that and relaxed again, and kept any form that was over 0.04 eV lower with no O–O or metal–metal bond. A wider search can still find lower ones. A sputtered or ALD film isn't made so, and its structure may differ.", "known_errors": "An initial-state shift can have the wrong sign beside a defect: in our first 450 or so defects, r²SCAN's hole added 0.4 to 1.0 eV at a hydroxyl, and took 0.3 to 1.0 eV from a metal with trapped electrons, 0.2 ± 0.1 from a hydride's metal and 0.1 ± 0.2 from an O beside a vacancy. Beside a charged defect that was alone, with no free carriers, the shifts would be roughly 0.2 eV higher for each positive charge and lower for each negative one, which can be 100% of them, and that isn't added. The few drawn atoms leave the zero of the shifts with a hole unsure by about 0.04 eV, or 8% of a shift of 0.5 eV. In five defects' cells, a cutoff of 600 eV or four k-points moved r²SCAN's shifts by at most 0.01 eV, or 2% of their mean size. Between gases, such shifts were within about 5% of those of PySCF with all electrons, though each metal had only two or three gases. No larger cell was tried, and no second code has repeated a film.", "lab_check": "Against hydroxyls' measured O 1s shifts in eight crystalline hydroxides and oxyhydroxides, r²SCAN's were 14% (0.16 eV) off on average, mostly too small, which passes our bar of 25%. LAK's and HSE06's were 12% off. In amorphous InGaZnO₄, ZnGa₂O₄ and ZnAl₂O₄, seven separations of O 1s from a metal's line, less the same in that metal's own oxide, were 92% (0.23 eV) off in r²SCAN, which misses that bar, though the sources themselves scatter by 0.1 to 0.3 eV. The shifts of metal–metal bonds in GaSe and InSe had the right sign and were 33% too small, but are too few for a test. No shift at a vacancy or a hydride was checked.", "series": "XPS shifts: added H atoms in amorphous In–Ga–Zn oxide (In:Ga:Zn = 1:1:2)", "cell": {"name": "cell 2, site 103", "atoms_with_no_defect": "In18 Ga18 Zn36 O90", "side_Å": 12.79, "film's_density_g/cm³": 5.67}, "charge": "+1", "hydrogen_is": "a hydroxyl", "atoms_within_4_Å_of_the_defect_or_described_below,_by_their_numbers_in_this_cell,_xyz_in_Å": "H 162: 0.00 0.00 0.00; O 82: 0.04 -0.68 -0.75; O 103: 0.01 1.30 0.95; Zn 39: 0.77 0.49 -2.10; Ga 22: 1.02 -2.19 -0.22; Ga 33: -0.73 0.61 2.50; O 151: -2.08 -0.52 1.78; Zn 53: -0.90 2.73 -0.10; O 105: 2.30 -1.65 0.94; Zn 52: 2.01 -0.37 2.31; O 141: -2.43 1.77 -0.82; O 73: 2.26 1.67 -1.39; In 9: -3.21 0.27 0.22; In 16: 1.82 2.63 0.51; O 143: -0.32 -3.29 0.28; O 98: 0.44 -0.48 3.40; O 83: -3.07 -1.11 -1.27; In 6: -2.12 -2.87 -0.61; O 85: 2.66 1.60 2.19; O 87: 0.18 1.84 -3.35; O 88: 0.62 3.65 -1.06; O 123: 1.45 -0.69 -3.53", "about_this_form": ["The film doesn't go back once this defect is undone, so its changes include a lasting rearrangement."], "atoms": [{"line": "O 1s of atom 82", "is": "a hydroxyl's O", "neighbours_(and_how_many_O_each_metal_has)": "Ga at 1.87 Å (4 O), Zn at 1.93 Å (4 O); H at 1.012 Å", "from_the_defect_Å": 1.01, "in_the_perfect_film": "Ga at 1.82 Å (4 O), Zn at 1.94 Å (4 O), In at 2.10 Å (5 O)", "moved_from_there_Å": 1.06, "initial-state_shift_in_r²SCAN_eV": 0.78, "of_which_the_change_from_the_perfect_film_eV": 0.98, "shift_with_the_hole_eV": {"r²SCAN": 1.46, "LAK": 1.58, "HSE06": 1.47}}, {"line": "In 3d of atom 16", "is": "the most changed metal within 4 Å", "neighbours": "O at 2.14, 2.16, 2.17, 2.23, 2.28 and 2.31 Å; nearest metal Zn at 2.79 Å", "from_the_defect_Å": 3.24, "in_the_perfect_film": "O at 2.12, 2.13, 2.17, 2.19, 2.24 and 2.28 Å; nearest metal Zn at 3.02 Å", "moved_from_there_Å": 0.12, "initial-state_shift_in_r²SCAN_eV": 0.01, "of_which_the_change_from_the_perfect_film_eV": 0.4, "shift_with_the_hole_eV": {"r²SCAN": -0.01, "LAK": 0.01, "HSE06": 0.0}}], "other_atoms_within_4_Å": {"columns": "the atom (and its neighbours), its distance from the defect in Å, its initial-state shift in r²SCAN, and the change in that from the perfect film, in eV", "rows": ["O 103 (InGaZn, was InGaZn2) 1.61 0.06 0.14", "Zn 39 (4 O) 2.29 -0.18 0.18", "Ga 22 (4 O) 2.42 0.10 0.18", "Ga 33 (4 O) 2.67 0.01 -0.01", "O 151 (InGa2) 2.79 0.83 0.05", "Zn 53 (5 O) 2.87 0.06 0.25", "O 105 (Ga2Zn) 2.99 0.31 0.07", "Zn 52 (4 O) 3.09 -0.11 0.04", "O 141 (InGaZn) 3.12 -0.11 0.46", "O 73 (InGaZn2) 3.13 -0.38 0.33", "In 9 (4 O, was 5 O) 3.23 0.47 0.31", "O 143 (In2Ga) 3.32 0.11 0.00", "O 98 (GaZn2) 3.46 0.06 0.25", "O 83 (In2Ga) 3.50 0.44 0.38", "In 6 (5 O) 3.62 0.42 -0.05", "O 85 (InGaZn2) 3.80 0.28 0.19", "O 87 (InGaZn2) 3.83 -0.59 -0.07", "O 88 (In2GaZn, was In2Ga) 3.85 -0.42 0.65", "O 123 (In2Zn2) 3.88 -0.24 0.41"]}, "initial-state_shifts_in_r²SCAN_of_the_cell's_89_O_other_than_a_hydroxyl's": {"mean_change_from_the_perfect_film_of_the_12_within_4_Å_eV": 0.24, "greatest_eV": {"here": 0.99, "at_the_same_sites_in_the_perfect_film": 0.83}, "number_over_+0.8_eV": {"here": 4, "at_the_same_sites_in_the_perfect_film": 2}}, "rough_addition_to_the_shifts_beside_the_defect_if_it_were_alone,_with_no_background_or_free_carriers,_as_a_point_charge_in_the_film's_calculated_static_permittivity_eV": 0.23, "mean_seconds_for_one_hole_on_16_vCPUs,_with_the_last_two_starting_from_r²SCAN's_orbitals": {"the start in PBEsol": 263, "r²SCAN": 356, "LAK": 422, "HSE06": 2216}, "run_times": ["r²SCAN ground state, with core levels and field gradients, in VASP, 2 runs (162 to 163 atoms): 453 to 608 s each on 16 vCPUs (AMD EPYC, Intel Xeon).", "single points with a core hole in r²SCAN, then LAK, then HSE06, in VASP, 2 runs (163 atoms): 2,630 to 3,890 s each on 16 vCPUs (AMD EPYC, Intel Xeon).", "LAK ground state, with core levels and field gradients, in VASP (163 atoms): 730 s on 16 vCPUs (AMD EPYC).", "HSE06 ground state, with core levels and field gradients, in VASP (163 atoms): 2,513 s on 16 vCPUs (AMD EPYC)."]}